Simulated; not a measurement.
{"formula": "YNbNi", "space_group": "Pmmn", "property": "relaxed structure and formation energy", "method": {"name": "r²SCAN", "program": "dft", "known_error": "On alloys and other crystals with few anions or none in our tests, it missed measured formation enthalpies by 0.05 eV per atom and volumes by 1.5% on average. Its competing phases and elements may have used any of our builds. Put on one zero, their energies agreed within 0.13 meV per atom in nine of ten, but about one magnetic run in fifty ended in another state."}, "notes": ["A learned potential took the relaxation's first steps, and DFT finished it. No distortion of lower symmetry was looked for, except any that an order of spins or orbitals brings, so the crystal may be unstable against one.", "The hull is built from a list of measured and predicted phases of these elements, in the same method. Most of those were relaxed by a learned potential and then loosely by DFT, which in a few left the potential's cell as it was.", "In our tests the cohesive energies of 22 transition metals missed by 0.4 eV per atom on average, and a compound carries its elements' errors in proportion.", "The states at the Fermi level are averaged over about 0.1 eV.", "Our list of phases has no other structure of this formula, so none was compared."], "values": {"formation_energy_eV_per_atom": -0.162, "energy_above_hull_meV_per_atom": 87, "cohesive_energy_eV_per_atom": 5.23, "band_gap_eV": 0.0, "states_at_fermi_level_per_eV_per_atom": 0.73, "unenhanced_sommerfeld_coefficient_mJ_per_K2_per_mol_of_atoms": 1.72, "density_g_per_cm3": 6.86, "volume_Å3_per_atom": 19.41, "magnetic_order": "none", "dimensions_of_bonding": 3, "is_polar": false, "nearest_neighbours_Å": {"Nb–Ni": 2.55, "Y–Ni": 2.83}, "neighbours": {"Y": "5 Ni (4 at 2.83 and 1 at 3.16 Å), 6 Y (2 at 3.36 and 4 at 3.66 Å) and 4 Nb (2 at 3.38 and 2 at 3.41 Å)", "Nb": "4 Ni (2 at 2.55 and 2 at 3.09 Å), 6 Nb (4 at 2.75 and 2 at 3.36 Å) and 4 Y (2 at 3.38 and 2 at 3.41 Å)", "Ni": "4 Nb (2 at 2.55 and 2 at 3.09 Å) and 5 Y (4 at 2.83 and 1 at 3.16 Å)"}, "shortest_distances_of_other_pairs_Å": {"Ni–Ni": 3.36}, "lowest_mixture_of_other_formulas": [{"formula": "YNi", "space_group": "Pnma", "share_of_atoms": 0.667, "formation_energy_eV_per_atom": -0.374, "structure_is_from": "the Materials Project"}, {"formula": "Nb", "share_of_atoms": 0.333}], "energy_above_that_mixture_meV_per_atom": 87}, "structure": {"origin_choice": 2, "cell": {"a": 3.364, "b": 4.321, "c": 8.011}, "sites": [["Y", "2a", 0.25, 0.25, 0.152], ["Nb", "2b", 0.25, 0.75, 0.4814], ["Ni", "2a", 0.25, 0.25, 0.758]], "relaxed_in": "r²SCAN", "before_relaxation": {"source": "a calculated one from the Alexandria database", "space_group": "Pmmn", "origin_choice": 2, "cell": {"a": 3.395, "b": 4.359, "c": 7.987}, "sites": [["Y", "2a", 0.25, 0.25, 0.151], ["Nb", "2b", 0.25, 0.75, 0.482], ["Ni", "2a", 0.25, 0.25, 0.7609]]}}, "notes_on_the_results": {"notes": ["The formation energy is relative to hcp Y (ferromagnetic in r²SCAN, unlike the real metal; the moments lower that metal by about 40 meV per Y atom), bcc Nb and ferromagnetic fcc Ni.", "No lower state came from starting with parallel or opposed spins."]}, "run_times": {"relaxation_and_ground_state": ["The learned potential PET-OMat, first guess at the structure, which DFT may not use (6 atoms): 10 s on 4 vCPUs (AMD EPYC).", "r²SCAN single point, 11 runs: from 4 s (6 atoms, 320 k-points, light settings) to 28 s (6 atoms, 288 k-points, spin-polarised, light settings) on 4 vCPUs, summing to 2.9 min.", "r²SCAN single point, 3 runs (12 atoms, spin-polarised, light settings): from 9 s (189 k-points) to 24 s (160 k-points) on 16 vCPUs, summing to 52 s.", "r²SCAN relaxation (6 atoms, 336 k-points, 6 steps): 25 s on 4 vCPUs (Intel Xeon).", "r²SCAN single point with band energies (6 atoms, 378 k-points, bands at 324 k-points): 9 s on 16 vCPUs (Intel Xeon).", "Together these used 30 vCPU-minutes."]}}